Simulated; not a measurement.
{"formula": "MgVP2O7", "space_group": "P-1", "property": "orbital make-up of the electronic states", "method": {"name": "r²SCAN+U (U = 1 eV on V), with Löwdin's projections of the states", "program": "our DFT code", "known_error": "In our tests on eleven compounds of Cr to Ni, VASP's U, which acts on other orbitals than our DFT code's, gave the d states 1 to 9 points more of the valence edge, in one made the lowest empty state another band's, and moved the d states' centre up by up to 0.4 eV and the anion's p down by up to 0.6 in the five where those were compared, while another choice of orbitals often changes a share by 10 to 60% of itself."}, "notes": ["Our DFT code projects the states on free atoms' orbitals, made orthogonal by Löwdin's method, and our own script averages over energy, so counts and shares are approximate.", "A shell's centre is the mean energy of the middle 80% of its filled states, over all its element's atoms, and its marks are the means around their 10% and 90% points. Its count includes its share of the bonds, so a formally empty shell has one too.", "What a shell has below the lowest energy that is counted, as in the 2s bands of N, O and F, is left out, so its count can be short.", "Energies are from the valence-band top, and states are counted down to −12 eV. A shell may have gaps between its marks, so its centre is a mean and needn't be a level. Weight in a distant band can pull a mark far out, and the centre too.", "The U lowers the filled states of the shell that it acts on and raises the empty ones, so these figures depend on its size.", "The shares of the highest filled and the lowest empty state are means over any states that are degenerate with them. Those within 0.3 eV can differ, since a flatter band nearby can outweigh that state.", "The remaining notes are on the crystal's structure and ground state.", "In our tests on oxides, the gap in r²SCAN with a U missed measured ones by 0.5 eV on average, and was about as often too wide as too narrow.", "r²SCAN+U can choose the wrong magnetic order, or give one to a crystal that really has none."], "caution": "Some of these results are doubtful; see the notes after them.", "values": {"filled_shells": {"V 3d": {"electrons_per_atom": 3.4, "centre_eV": -0.84, "lower_mark_eV": -6.1, "upper_mark_eV": -0.1}, "P 3p": {"electrons_per_atom": 1.0, "centre_eV": -8.13, "lower_mark_eV": -9.5, "upper_mark_eV": -5.6}, "O 2p": {"electrons_per_atom": 4.9, "centre_eV": -5.96, "lower_mark_eV": -9.0, "upper_mark_eV": -3.8}}, "shares_within_0.3_eV_of_the_valence_band_top_percent": {"V 3d": 90, "O 2p": 8, "P 3p": 1, "the rest": 2}, "shares_within_0.3_eV_of_the_conduction_band_bottom_percent": {"V 3d": 6, "O 2p": 3, "P 3p": 2, "the rest": 88}, "shares_of_the_highest_filled_state_percent": {"V 3d": 87, "O 2p": 11, "P 3p": 1, "the rest": 2}, "shares_of_the_lowest_empty_state_percent": {"V 3d": 5, "P 3p": 2, "O 2p": 1, "the rest": 92}, "other_spins_edge_below_the_valence_band_top_eV": 3.19, "other_spins_edge_above_the_conduction_band_bottom_eV": 0.2, "top_and_bottom_have_opposite_spins": false}, "structure": {"cell": {"a": 6.389, "b": 6.489, "c": 6.593, "alpha": 82.26, "beta": 64.42, "gamma": 80.69}, "sites": [["Mg", "2i", 0.2045, 0.1483, 0.3583], ["V", "2i", 0.3886, 0.3323, 0.7288], ["P", "2i", 0.1397, 0.6219, 0.194], ["P", "2i", 0.2678, 0.8409, 0.7448], ["O", "2i", 0.0966, 0.7608, 0.9889], ["O", "2i", 0.1031, 0.9359, 0.6372], ["O", "2i", 0.1083, 0.357, 0.6191], ["O", "2i", 0.2268, 0.3979, 0.1204], ["O", "2i", 0.3059, 0.7312, 0.234], ["O", "2i", 0.425, 0.9909, 0.7539], ["O", "2i", 0.4275, 0.6508, 0.6311]], "relaxed_in": "r²SCAN+U (U = 1 eV on V)", "starting_structure": "a calculated one from the Materials Project"}, "ground_state": {"method": "r²SCAN+U", "program": "our DFT code", "energy_above_hull_meV_per_atom": 47, "magnetic_order": "ferromagnetic", "kind_of_order_is_decided_in_this_method": false}, "notes_on_the_results": {"notes": ["The rest of the states lies in shells that aren't named, such as most elements' outer s, or in no orbital, as between the atoms. At the conduction-band bottom it is so large that the named shells are a poor description. Most metals' empty p shells aren't projected on, so their neighbours' counts and shares take in part of that weight.", "The remaining notes are on the crystal's structure and ground state.", "Another structure of this formula, one from the Materials Project in space group P2_1/c, lies 37 meV per atom below the crystal.", "The magnetic order is undecided, since the lowest states are too close to rank with confidence.", "The gap depends on the order: in r²SCAN+U and on the same k-points, another state, with opposed spins and no net moment, has a gap that is 0.11 eV wider."]}, "run_times": {"this_property": ["Our DFT code, r²SCAN+U single point with density of states (22 atoms, 100 k-points, 900-point k-mesh for the density of states, spin-polarised): 2.6 min on 16 vCPUs (AMD EPYC)."]}}